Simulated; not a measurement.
{"formula": "CrV(PO4)2F2", "space_group": "P-1", "property": "phonon spectrum", "method": {"name": "harmonic phonons by finite displacements in r²SCAN+U", "program": "The DFT code for the forces and phonopy 4.13 for the interpolation, with our own scripts for the force constants and sums", "known_error": "In our tests of r²SCAN on magnetic insulators, mostly with a U, the highest optical frequency at Γ, without any longitudinal shift, was typically 1% from the measured one and at worst 35% (17 crystals), and the entropy, which lacks the spins' part, up to 22% too low (4)."}, "notes": ["The force constants are from frozen waves at 8 distinct wavevectors, on a superlattice that is at least 10 Å across.", "The LO–TO splitting is from Born charges and ε∞ found by perturbation theory with PBEsol+U, on the crystal as relaxed in PBEsol+U, with a U of 2.8 eV on Cr and 2.4 eV on V, so the longitudinal modes and the highest frequency are less sure than the rest.", "The optical frequencies at Γ are without the shift of the longitudinal modes.", "The sums over the modes are given whether or not the crystal survives to each temperature, and leave out anharmonicity, thermal expansion and the spins' part.", "An instability between the calculated wavevectors could be missed, as could a weak one to a uniform strain.", "The Debye temperature is that of a Debye spectrum with the same mean frequency, and can lie far from the usual one, which rests on the sound waves.", "Wavevectors q are in the reciprocal axes of the conventional cell.", "The remaining notes are on the crystal's structure and ground state.", "In our tests on oxides, the gap in r²SCAN with a U missed measured ones by 0.5 eV on average, and was about as often too wide as too narrow.", "r²SCAN+U can choose the wrong magnetic order, or give one to a crystal that really has none."], "caution": "Some of these results are doubtful; see the notes after them.", "structure": {"cell": {"a": 5.024, "b": 5.155, "c": 7.194, "alpha": 110.24, "beta": 107.73, "gamma": 93.76}, "sites": [["Cr", "1a", 0, 0, 0], ["V", "1h", 0.5, 0.5, 0.5], ["P", "2i", 0.0838, 0.3736, 0.7486], ["O", "2i", 0.1484, 0.1385, 0.8236], ["O", "2i", 0.1646, 0.6648, 0.9207], ["O", "2i", 0.2471, 0.3665, 0.5943], ["O", "2i", 0.2399, 0.6855, 0.3858], ["F", "2i", 0.3539, 0.1865, 0.2428]], "relaxed_in": "r²SCAN+U (U = 1 eV on Cr and 1 eV on V)", "starting_structure": "a calculated one from the Materials Project"}, "values": {"has_imaginary_modes": false, "highest_frequency_cm-1": 1234, "optical_frequencies_at_gamma_cm-1": [126, 138, 153, 170, 182, 201, 228, 241, 260, 263, 272, 294, 304, 323, 330, 365, 376, 386, 414, 417, 451, 458, 474, 488, 519, 548, 549, 593, 608, 609, 663, 818, 851, 952, 1036, 1068, 1099, 1127, 1144], "highest_longitudinal_frequency_at_gamma_cm-1": 1218, "frequencies_at_zone_boundary_cm-1": {"q = (0, 1/2, 1/2)": [68, 92, 129, 131, 139, 163, 181, 182, 206, 239, 240, 260, 263, 269, 288, 300, 311, 319, 358, 384, 388, 409, 422, 448, 472, 482, 505, 522, 548, 563, 576, 600, 645, 661, 819, 850, 977, 1035, 1068, 1086, 1134, 1234], "q = (1/2, 0, 1/2)": [70, 91, 119, 134, 138, 173, 174, 195, 222, 236, 251, 262, 263, 274, 293, 309, 338, 341, 354, 362, 391, 432, 432, 437, 458, 479, 493, 520, 536, 565, 576, 625, 639, 670, 850, 950, 971, 1056, 1076, 1092, 1125, 1145], "q = (0, 1/2, 0)": [79, 101, 116, 125, 139, 174, 197, 203, 222, 227, 248, 250, 260, 283, 283, 296, 330, 335, 358, 383, 391, 401, 424, 429, 462, 471, 513, 519, 544, 569, 604, 626, 632, 658, 818, 851, 954, 1040, 1072, 1079, 1141, 1219], "q = (0, 0, 1/2)": [84, 93, 120, 127, 145, 155, 160, 175, 195, 214, 226, 240, 253, 295, 301, 313, 337, 350, 354, 393, 413, 420, 427, 434, 461, 466, 516, 517, 555, 560, 599, 610, 613, 666, 819, 850, 1011, 1036, 1100, 1105, 1130, 1143], "q = (1/2, 0, 0)": [87, 110, 112, 140, 157, 178, 182, 197, 214, 238, 242, 260, 260, 295, 296, 324, 350, 364, 375, 382, 383, 384, 415, 421, 451, 468, 505, 534, 546, 550, 584, 638, 646, 666, 849, 962, 981, 1043, 1072, 1099, 1123, 1147], "q = (1/2, 1/2, 0)": [88, 116, 139, 148, 169, 179, 190, 215, 223, 238, 256, 258, 272, 283, 294, 296, 320, 327, 352, 380, 384, 396, 428, 447, 472, 479, 495, 518, 537, 572, 587, 614, 626, 674, 850, 941, 958, 1038, 1063, 1073, 1140, 1201], "q = (1/2, 1/2, 1/2)": [97, 114, 147, 148, 159, 206, 212, 216, 231, 240, 241, 257, 264, 284, 290, 300, 332, 346, 368, 380, 388, 389, 399, 420, 466, 471, 508, 534, 549, 557, 608, 618, 621, 675, 851, 936, 960, 1037, 1061, 1077, 1140, 1199]}, "dispersion_cm-1": {"(ζ, 0, 0)": {"ζ = 0": [0, 0, 0, 126, 138, 153, 170, 184, 204, 228, 246, 262, 272, 292, 304, 323, 330, 363, 365, 386, 386, 414, 447, 451, 458, 476, 515, 519, 548, 576, 593, 609, 612, 669, 851, 951, 995, 1036, 1070, 1099, 1127, 1144], "ζ = 1/4*": [45, 73, 111, 135, 147, 169, 173, 198, 202, 241, 254, 259, 280, 285, 305, 313, 322, 344, 370, 384, 403, 408, 423, 441, 451, 474, 500, 528, 540, 566, 583, 616, 644, 672, 848, 956, 987, 1040, 1071, 1101, 1125, 1146], "ζ = 1/2": [87, 110, 112, 140, 157, 178, 182, 197, 214, 238, 242, 260, 260, 295, 296, 324, 350, 364, 375, 382, 383, 384, 415, 421, 451, 468, 505, 534, 546, 550, 584, 638, 646, 666, 849, 962, 981, 1043, 1072, 1099, 1123, 1147]}, "(0, ζ, 0)": {"ζ = 0": [0, 0, 0, 126, 138, 154, 170, 182, 206, 228, 243, 260, 271, 272, 296, 304, 323, 341, 367, 385, 386, 414, 417, 451, 462, 487, 519, 538, 548, 561, 593, 609, 611, 665, 818, 851, 952, 1036, 1070, 1099, 1144, 1205], "ζ = 1/4*": [61, 70, 99, 125, 129, 171, 181, 189, 212, 237, 240, 252, 257, 279, 294, 303, 320, 343, 363, 373, 397, 408, 420, 443, 459, 482, 514, 532, 539, 567, 597, 611, 631, 661, 818, 851, 953, 1038, 1076, 1085, 1141, 1214], "ζ = 1/2": [79, 101, 116, 125, 139, 174, 197, 203, 222, 227, 248, 250, 260, 283, 283, 296, 330, 335, 358, 383, 391, 401, 424, 429, 462, 471, 513, 519, 544, 569, 604, 626, 632, 658, 818, 851, 954, 1040, 1072, 1079, 1141, 1219]}, "(0, 0, ζ)": {"ζ = 0": [0, 0, 0, 126, 138, 153, 170, 183, 202, 228, 244, 260, 269, 272, 297, 304, 323, 334, 370, 386, 410, 414, 423, 451, 467, 474, 519, 545, 548, 551, 593, 609, 609, 668, 818, 851, 1010, 1036, 1099, 1103, 1127, 1144], "ζ = 1/4*": [47, 67, 85, 131, 139, 150, 169, 179, 197, 221, 239, 252, 257, 281, 304, 311, 324, 340, 365, 393, 409, 419, 423, 450, 456, 469, 518, 531, 552, 556, 597, 608, 612, 667, 818, 851, 1011, 1036, 1100, 1104, 1128, 1144], "ζ = 1/2": [84, 93, 120, 127, 145, 155, 160, 175, 195, 214, 226, 240, 253, 295, 301, 313, 337, 350, 354, 393, 413, 420, 427, 434, 461, 466, 516, 517, 555, 560, 599, 610, 613, 666, 819, 850, 1011, 1036, 1100, 1105, 1130, 1143]}}, "density_of_states": {"bin_width_cm-1": 100, "percent_of_modes": [4, 15, 17, 14, 13, 11, 7, 0, 4, 3, 7, 4, 1]}, "mean_frequency_cm-1": 479, "mean_frequency_by_element_cm-1": {"Cr": 313, "V": 359, "P": 617, "O": 517, "F": 333}, "debye_temperature_of_the_mean_frequency_K": 919, "widest_gap_cm-1": 138, "branch_groups": [{"branches": 34, "range_cm-1": [0, 679], "kinetic_energy_percent": {"O": 53, "F": 18, "P": 12}}, {"branches": 3, "range_cm-1": [817, 1023], "kinetic_energy_percent": {"O": 73, "P": 26}}, {"branches": 3, "range_cm-1": [1033, 1105], "kinetic_energy_percent": {"O": 82, "P": 17}}, {"branches": 2, "range_cm-1": [1123, 1234], "kinetic_energy_percent": {"O": 60, "P": 40}}], "zero_point_energy_meV_per_atom": 89.1, "vibrational_free_energy_meV_per_atom": {"50 K": 89, "100 K": 88, "200 K": 82, "298 K": 69, "600 K": -1, "1000 K": -146}, "vibrational_entropy_J_per_K_mol_atoms": {"50 K": 0.7, "100 K": 3.1, "200 K": 9.4, "298 K": 15.2, "600 K": 28.8, "1000 K": 40.4}, "isochoric_heat_capacity_J_per_K_mol_atoms": {"50 K": 1.7, "100 K": 5.8, "200 K": 12.5, "298 K": 16.5, "600 K": 21.8, "1000 K": 23.7}, "isochoric_specific_heat_at_298_K_J_per_g_K": 0.7, "mean_on_site_force_constant_N_per_m": {"Cr": 369, "V": 505, "P": 925, "O": 352, "F": 148}, "rms_displacement_along_one_axis_at_298_K_Å": null, "rms_displacement_along_one_axis_at_0_K_Å": null, "rms_displacement_by_axis_at_298_K_Å": null}, "ground_state": {"method": "r²SCAN+U", "program": "dft", "energy_above_hull_meV_per_atom": 49, "magnetic_order": "ferromagnetic", "kind_of_order_is_decided_in_this_method": false}, "notes_on_the_results": {"notes": ["No mode is imaginary at the wavevectors that were calculated. Between them the interpolation dips to 8i cm⁻¹ in a few modes, which is probably its own error. Calculated directly at q = (1/8, 0, −1/8), where it gave 7i, the lowest mode is 26 cm⁻¹.", "The zone's boundary is listed only where a wave doubles the cell. The softest mode there has 39% of its kinetic energy on O, 26% on V, 14% on Cr and 12% on F.", "The displacements are unsettled and may be far off, and the sums at 50 to 200 K are less sure than the rest, since they rest on the longest waves, which the interpolation makes too soft.", "The forces are those of its calculated ferromagnetic order at 0 K.", "The dispersion's lines are in the reciprocal axes of the conventional cell, and run from Γ up to the wave that doubles the primitive cell. A point with * is interpolated, which is least sure for the lowest branches, and can make a real mode imaginary. At ζ = 0 the longitudinal modes have their shift for that direction. Here the interpolation may well make the lowest modes too soft.", "The remaining notes are on the crystal's structure and ground state.", "The magnetic order is undecided, since the lowest states are too close to rank with confidence.", "The gap depends on the order: in r²SCAN+U and on the same k-points, another state, with opposed spins and no net moment, has a gap that is 0.09 eV wider."]}, "run_times": {"this_property": ["r²SCAN+U single point, 231 runs (spin-polarised): from 26 s (14 atoms, 384 k-points) to 8.9 min (112 atoms, 48 k-points) on 16 vCPUs, summing to 6.9 h.", "PBEsol+U single point (14 atoms, 72 k-points, spin-polarised): 17 s on 4 vCPUs (AMD EPYC).", "PBEsol+U single point, 2 runs (14 atoms, spin-polarised): 18 s (280 k-points) and 19 s (320 k-points) on 16 vCPUs (AMD EPYC).", "PBEsol+U relaxation (14 atoms, 120 k-points, spin-polarised, 7 steps): 27 s on 16 vCPUs (AMD EPYC).", "PBEsol+U single point with band energies, 3 runs (14 atoms, 280 k-points, spin-polarised): from 18 s (bands at 59 k-points) to 31 s (bands at 430 k-points) on 16 vCPUs (AMD EPYC), summing to 68 s.", "PBEsol+U DFPT permittivity and Born charges with their ground state (14 atoms, 280 k-points, further k-points of its own for the field's response, spin-polarised): 2.3 min on 16 vCPUs (AMD EPYC).", "phonopy, phonon spectrum and thermal properties from given force constants (14 atoms): 8 s on 4 vCPUs (AMD EPYC).", "phonopy, phonon density of states from given force constants (14 atoms): 4 s on 4 vCPUs (AMD EPYC).", "phonopy, phonon dispersion from given force constants (14 atoms): 2 s on 4 vCPUs (AMD EPYC).", "Together these used 112 vCPU-hours."]}}